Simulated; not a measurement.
{"formula": "Ca5CrN5", "space_group": "C2/m", "property": "refractive index and optical absorption", "method": {"name": "r²SCAN by independent particles, moved to HSE06's gap, without excitons, local fields, phonons or spin–orbit coupling", "program": "dft", "known_error": "In our tests on 54 crystals with direct gaps over 1.2 eV, it missed the refractive index measured below the gap by 3% on average, while Abbe numbers were about a quarter too high, and absorption near the edge was often only half the measured."}, "notes": ["The onsets share the error of HSE06's gap. In our tests on eight compounds of Cr, Fe, Co or Ni without moments, HSE06's gap was always wider than the measured one, by 0.5 to 2.3 eV, about as much as it lay above plain r²SCAN's.", "Coordinates of k are in the reciprocal axes of the conventional cell."], "caution": "The crystal's structure or ground state is in some doubt; see the notes after the results.", "structure": {"cell": {"a": 9.488, "b": 10.662, "c": 8.393, "beta": 110.95}, "sites": [["Ca", "4i", 0.0768, 0, 0.1954], ["Ca", "4i", 0.3351, 0, 0.0071], ["Ca", "4i", 0.3923, 0, 0.6109], ["Ca", "8j", 0.1724, 0.2722, 0.7578], ["Cr", "4g", 0, 0.2436, 0], ["N", "4i", 0.3399, 0, 0.315], ["N", "8j", 0.0745, 0.3372, 0.1796], ["N", "8j", 0.1365, 0.1455, 0.9791]], "relaxed_in": "r²SCAN", "starting_structure": "a guess, made by putting other elements into another crystal's structure, and relaxing or resizing it with learned potentials"}, "values": {"refractive_index_at_long_wavelengths": 3.08, "electronic_permittivity": 9.5, "refractive_index_at_589_nm": 2.61, "refractive_index_at_589_nm_by_polarisation": {"nearly perpendicular to the bc plane": 2.33, "along b": 2.48, "at 9° from c": 3.11}, "birefringence_at_long_wavelengths": 0.81, "birefringence_at_589_nm": 0.777, "abbe_number": null, "onset_of_direct_absorption_at_1_per_μm_eV": 0.77, "onset_above_band_gap_eV": 0.19, "onset_of_direct_absorption_at_10_per_μm_eV": 0.83, "direct_absorption_at_589_nm_per_μm": 16, "efficiency_of_an_ideal_solar_cell_0.5_μm_thick_by_direct_absorption_percent": 16.3}, "ground_state": {"method": "r²SCAN", "program": "dft", "energy_above_hull_meV_per_atom": 24, "magnetic_order": "none"}, "notes_on_the_results": {"notes": ["Every transition is moved up by 0.26 eV, which makes the least direct gap 0.77 eV, as in HSE06. The band gap in HSE06 is 0.59 eV, and without phonons nothing is absorbed between the two.", "The transition across r²SCAN's least direct gap, at a point near k = (0.09, 0.6, −0.05), is weak: its Kane energy 2|p|²/m is 0.30 eV, as a mean over polarisations. No transition at that point up to 3.0 eV higher has a mean Kane energy of 1 eV. But absorption is strong just above that gap, so the transition across the least direct gap doesn't describe the edge.", "Some polarisation reaches 1 per μm at 0.77 eV, and at 0.90 eV all of them do, a spread of 0.12 eV. The first polarisation lies along b and the last nearly perpendicular to the ab plane, 90° apart.", "Up to 8 eV, the mean ε₂, smoothed by 0.1 eV, has peaks of 9.5 at 1.0 eV, 5.0 at 2.9 eV and 5.1 at 6.5 eV.", "Light of 589 nm lies above the direct gap, so the index there is the real part of a complex one, which we haven't tested and which can change fast with the wavelength. The mean index doesn't rise from 656 nm to 486, where it is 2.66 and 2.56, so it has no Abbe number.", "Sunlight (AM1.5G) offers 62.9 mA/cm² above the band gap of 0.59 eV, of which a film 500 nm thick on a mirror, with no reflection at its front, absorbs 56.1 by direct transitions. With only the radiative loss of a perfect absorber with that gap, a film's efficiency would be 16.3%.", "The remaining notes are on the crystal's structure and ground state.", "Another structure of this formula, one built by analogy with a form of Ca₅VN₅, in space group Pbcm, lies 15 meV per atom below the crystal.", "In r²SCAN, a gap as narrow as this crystal's is often half the real one, or less."]}, "run_times": {"this_property": ["HSE06 single point with band energies (22 atoms, 45 k-points, bands at 10 k-points): 31 s on 32 vCPUs (AMD EPYC).", "HSE06 single point (22 atoms, 45 k-points): 20 s on 32 vCPUs (AMD EPYC).", "r²SCAN single point with independent-particle optics (22 atoms, 100 k-points, 228 bands, k·p interpolation between the k-points): 49 s on 16 vCPUs (AMD EPYC).", "r²SCAN single point with independent-particle optics (22 atoms, 100 k-points, 1 k-point for the optics, 90 empty bands): 28 s on 16 vCPUs (AMD EPYC).", "Together these used 48 vCPU-minutes."]}}